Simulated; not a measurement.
{"formula": "C4H6FN3Zn", "space_group": "I-42d", "property": "electronic permittivity and Born charges", "method": {"name": "HSE06 perturbation theory, with the ions held, on the structure from r²SCAN+rVV10", "program": "dft", "known_error": "In our tests of HSE06 on 19 crystals without moments, the electronic permittivity was typically 2% from the measured one, and at worst 35% too low, but no tested crystal was molecular or hydrogen-bonded."}, "notes": ["The indices and the reflectance, at normal incidence, hold well below the gap and above the vibrations, and the polarisability is by Clausius and Mossotti's relation. A single permittivity is a mean over directions, and the single index and the reflectance follow from the mean electronic permittivity. The principal indices are listed lowest first, and the birefringence is their spread.", "Tensors have x along a and y in the plane of a and b, and a Born tensor is that of the atom at its site's listed position, with a row for each direction of the field. An element's sites are numbered in the structure's order.", "The structure's stability wasn't tested in HSE06.", "The remaining notes are on the crystal's structure and ground state.", "The gap in r²SCAN+rVV10 is typically 20 to 30% too narrow, by our tests."], "values": {"electronic_permittivity": 2.52, "refractive_index": 1.59, "principal_refractive_indices": [1.584, 1.584, 1.594], "birefringence": 0.011, "reflectance_below_the_gap": 0.052, "electronic_polarisability_Å3_per_formula_unit": 11.5, "electronic_permittivity_tensor": [[2.51, 0, 0], [0, 2.51, 0], [0, 0, 2.54]], "born_charges_e": [{"site": "Zn", "mean": 2.29, "tensor": [[2.19, 0, 0], [0, 2.45, 0.38], [0, 0.25, 2.22]]}, {"site": "C1", "mean": -0.05, "tensor": [[-0.08, 0.05, -0.05], [0.02, -0.02, -0.02], [0.03, -0.14, -0.04]]}, {"site": "C2", "mean": 0.56, "tensor": [[0.78, -0.01, 0.14], [0.01, 0.33, -0.35], [0.04, -0.4, 0.57]]}, {"site": "N1", "mean": -0.96, "tensor": [[-1.39, 0, 0], [0, -0.65, -0.42], [0, -0.41, -0.86]]}, {"site": "N2", "mean": -0.69, "tensor": [[-1.08, 0.21, -0.43], [0.04, -0.49, 0.1], [-0.07, 0.11, -0.49]]}, {"site": "H1", "mean": -0.01, "tensor": [[0.15, 0.08, 0.03], [0.07, -0.12, 0.04], [0.03, -0.01, -0.05]]}, {"site": "H2", "mean": 0.09, "tensor": [[0.09, 0.02, 0], [0.01, 0.14, 0.08], [-0.03, 0.07, 0.06]]}, {"site": "H3", "mean": 0.05, "tensor": [[0.05, -0.11, 0.09], [-0.08, 0.06, -0.07], [0.11, -0.01, 0.05]]}, {"site": "F", "mean": -1.26, "tensor": [[-1.24, 0, 0], [0, -0.97, -0.34], [0, -0.47, -1.55]]}]}, "structure": {"cell": {"a": 13.33, "c": 6.452}, "sites": [["Zn", "8d", 0.1924, 0.25, 0.125], ["C", "16e", 0.0103, 0.1543, 0.7933], ["C", "16e", 0.0215, 0.7113, 0.2704], ["N", "8d", 0.0411, 0.25, 0.125], ["N", "16e", 0.1165, 0.7259, 0.2186], ["H", "16e", 0.0265, 0.0764, 0.8344], ["H", "16e", 0.0493, 0.6559, 0.5722], ["H", "16e", 0.0789, 0.1849, 0.7275], ["F", "8d", 0.6849, 0.25, 0.125]], "relaxed_in": "r²SCAN+rVV10", "starting_structure": "a measured one from the Crystallography Open Database"}, "ground_state": {"method": "r²SCAN+rVV10", "program": "dft", "energy_above_hull_meV_per_atom": 111, "magnetic_order": "none"}, "run_times": {"this_property": ["HSE06 single point (60 atoms, 3×3×3 k-mesh): 80 s on 16 vCPUs (Intel Xeon).", "HSE06 DFPT permittivity and Born charges with their ground state (60 atoms, 3×3×3 k-mesh, further k-points of its own for the field's response): 5.8 min on 32 vCPUs (Intel Xeon).", "Together these used 3.4 vCPU-hours."]}}